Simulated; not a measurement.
{"property": "capture of carriers at a defect's level", "host": "Hf₀.₅Zr₀.₅O₂ in hafnia's polar orthorhombic form, with Hf and Zr in alternate (001) planes", "formula": "HfZrO4", "space_group": "Pc", "defect": "Al on a site of Hf next to N on a site of O", "symbol": "Al_Hf–N_O", "level": "(0/-1)", "lies_on": "site 2 of O's 4 kinds (2 Hf and 1 Zr at a mean 2.11 Å in the crystal)", "method": "Every value is calculated by DFT, and not measured, in our plane-wave PAW DFT code. Each is under its method's name: the screened hybrid HSE06; DD-r²SCAN, which is r²SCAN with a share of 1/ε∞ = 0.205 of unscreened exact exchange; the middle-range hybrid HISS; or plain r²SCAN, whose gap is too narrow. The cell has 144 sites, on r²SCAN's lattice, with one mean-value k-point and smooth cutoffs centred on 510 eV (HSE06 and HISS) and 540 eV (DD-r²SCAN and r²SCAN). Each charge's start came from a search of many sites, shapes and spins in r²SCAN and HSE06, on an earlier build. HSE06 relaxed those starts. To find two states that a downhill path joins, one charge's structure is then given the other charge and relaxed. Each method relaxed both states at those spins, and followed each along the line through the minima, with closed shells kept unpolarised. Lower electronic states were searched for at both minima's structures, and not at the other points. The points take a looser SCF tolerance than the default, which moved a test's energy by under 0.2 meV. Where the carrier leaves its orbital on the defect, the difference of the two curves is extended as a straight line. Levels have Kumagai and Oba's correction (Phys. Rev. B 89, 195205), and count from that method's own band edges. The ions beyond the cell are added, as a second vibration that a point charge displaces, to the relaxation energies, Huang–Rhys factors, light, barriers and cross-sections. Cross-sections follow Alkauskas, Yan and Van de Walle (Phys. Rev. B 90, 075202), on each method's anharmonic curves. All take HSE06's electron–phonon coupling with the bands within 26 meV of the edge, uncorrected for the cell's charge, and a point charge's Sommerfeld factor at HSE06's harmonic mean mass. That analysis is by our own code. There is no spin–orbit coupling, dispersion term, vibrational entropy or narrowing of the gap by vibrations.", "lab_check": {"result": "This kind missed most of the marks that were set before it was compared with measurements. Only its levels passed. The figures are HSE06's, mostly for Si, Ge and GaN, and no gate oxide or silicon nitride was checked.", "levels": "Passed in HSE06 and DD-r²SCAN, and missed in the other two. 55 of 57 were found, and missed by 0.13 eV on average (10% of the gap), and by up to 0.67. DD-r²SCAN's missed by 0.13, HISS's by 0.18 and r²SCAN's by 0.28. Differences within a host missed by 0.14 eV, which is 90% of their mean size, though those over 0.2 eV had the right sign in 93% of pairs. The only three in oxides (Ga₂O₃ and ZnO) were all about 0.4 eV too shallow (34 to 71% of their depth). HSE06's gaps of GaN and AlN are 8% too narrow, and the other hybrids' 5 to 16% too wide. Oxides' gaps may be further off.", "relaxation_energies": "Missed. 20 were too large by 0.17 eV on average (53% of the measured mean), as an offset and not a factor, and the other hybrids' were larger still. In GaN about 0.07 eV of that comes from how the measured ones are defined. Changes within a host were good to 28%, and those over 0.1 eV had the right sign in 96% of pairs. Ten phonon energies were 37% too low, largely as they leave out the ions beyond the cell.", "light": "Missed. All 16 energies were too low, by 0.45 eV on average (17%; DD-r²SCAN's missed by 12% and HISS's by 11%) and by up to 1.3 in ZnO, though changes over 0.2 eV within a host all had the right sign. Ten widths in GaN were within 11% on average, but their order was unreliable.", "cross_sections": "Missed badly. 30 of 44 got a value. The 16 that release under three times their relaxation energy were off by a median factor of 10, and by up to 10⁵. The other 14 were off by a median factor of about 6,000, and by up to 10¹⁰ or more, nearly all too low, as were all 7 at attractive centres.", "barriers": "Missed. The cross-sections' own had a value for only 11, which missed by 0.02 eV on average, or as much as their size. Of the 16 classical barriers on the curves, 8 were under 0.1 eV, and the rest were 0.12 to 2.3 eV. So a high barrier or a small cross-section here doesn't show that the real capture is slow."}, "known_error": "A random sample, of 69 levels of 25 defects, was repeated in HSE06 in a cell about twice as large, at one k-point. In gaps over 2 eV the levels moved by 0.3% of the gap on average, the relaxation energies by 1.5% of their mean and the barriers by 5% of theirs. In narrower gaps those were 1.3%, 7% and 27%, the last mostly in a few cases. Cross-sections typically moved under twofold, but at worst by over 10⁵ (in Ge). By the later, fuller set of those repeats, about one in nine distances between the minima, and one in seven Huang–Rhys factors, moved by 10% or more. Searching 26 crossings in all coordinates changed their barriers by about 20% of their mean, and lowered 5 by over 0.1 eV. In a small cell, VASP's HSE06 repeated 172 sums of the two relaxation energies to 0.3% of their mean in the wider gaps, and to 0.5% in the narrower. In one more it ended in another electronic state, and was 55% higher. A barrier that rests on an extended curve is rough. Searching 61 defects again, with three times the random moves, found a lower state at 7 of their 183 stable charges (4%).", "definitions": "Q is the mass-weighted distance along the straight line from the higher charge's minimum (x = 0) to the lower's (x = 1). A charge's relaxation energy is its energy at the other's structure above its own minimum. Its phonon energy is from the cell's curvature along Q about that minimum, and its Huang–Rhys factor counts the phonons in its relaxation. A barrier on the curves is the least classical energy at which the two states meet, with the carrier at its band's edge. Tunnelling or a crossing off the line can make a real activation energy far lower, and a repulsive centre's field adds to it. Marcus's is (released − λ)²/4λ, for the mean relaxation energy λ, where the two are within twofold. A capture is inverted if it releases more than the final charge's relaxation energy. Light's energies are vertical ones, between the level and that band's edge. They're given where they lie in the gap and both charges keep the carrier on the defect, and don't show that it glows. A width is at half height, for a Gaussian. It takes one vibration along the line for all those in the cell, and so is narrower than they would give wherever soft and stiff ones both take part. A cross-section is for direct capture by many phonons alone, into one final structure, and is the coefficient over √(3kT/m), with the density-of-states mass. It leaves out capture through excited or hydrogen-like states, other vibrations, Auger capture and light, so a real one can be far larger. The carrier is taken to be in its band, though many oxides trap holes by themselves. A host's atom between the sites, with an empty site beside it, has sometimes just swung aside by about 1 Å, with its bonds whole. A small v is a vacancy.", "notes_with_values_in_HSE06_unless_they_name_another_method": ["In this host HSE06 traps a hole with no defect, about 0.35 eV from its band's edge. So a defect binds one only by as much as its level is deeper than that.", "Some of these results are doubtful; see the notes after them."], "band_gap_eV": {"HSE06": 5.62, "DD-r²SCAN": 6.33, "HISS": 6.49, "r²SCAN": 4.47}, "level_above_valence_band_eV": {"HSE06": 2.58, "DD-r²SCAN": 2.71, "HISS": 3.04, "r²SCAN": 1.57}, "distance_between_the_minima_u½Å": {"HSE06": 6.48, "DD-r²SCAN": 6.49, "HISS": 6.57, "r²SCAN": 6.26}, "longest_move_of_an_atom_Å": {"HSE06": 0.84, "DD-r²SCAN": 0.84, "HISS": 0.87, "r²SCAN": 0.8}, "part_of_each_relaxation_energy_from_ions_beyond_the_cell_eV": 0.29, "states": [{"charge": 0, "net_spin_μB": 0, "structure_in_HSE06": "One Al lies 0.43 Å from a 7-fold site of Hf, with 5 O at 1.86 to 2.01 Å and 1 N at 2.10 Å. One N lies 0.38 Å from a 3-fold site of O, with 1 O at 1.51 Å, 1 Al at 2.10 Å, 1 Hf at 2.13 Å and 2 Zr at 2.20 to 2.83 Å. Those two atoms are 2.10 Å apart. Of the host's other atoms, these have drawn apart: O–Hf from 2.14 to 3.16 Å.", "relaxation_energy_eV": {"HSE06": 2.6, "DD-r²SCAN": 2.58, "HISS": 2.86, "r²SCAN": 1.99}, "phonon_energy_meV": {"HSE06": 47, "DD-r²SCAN": 47, "HISS": 51, "r²SCAN": 43}, "Huang_Rhys_factor": {"HSE06": 52.0, "DD-r²SCAN": 53.0, "HISS": 54.0, "r²SCAN": 43.0}}, {"charge": -1, "net_spin_μB": 1, "structure_in_HSE06": "One Al lies 0.46 Å from a 7-fold site of Hf, with 4 O at 1.83 to 2.07 Å and 1 N at 1.97 Å. One N lies on a 3-fold site of O, with 1 Al at 1.97 Å, 1 Hf at 2.16 Å, 1 Zr at 2.24 Å and 2 O at 2.53 to 2.67 Å. Those two atoms are 1.97 Å apart.", "relaxation_is_a_rough_one_from_an_extended_curve_in": "HSE06, DD-r²SCAN, HISS and r²SCAN", "relaxation_energy_eV": {"HSE06": 3.75, "DD-r²SCAN": 4.08, "HISS": 4.61, "r²SCAN": 3.56}, "phonon_energy_meV": {"HSE06": 39, "DD-r²SCAN": 39, "HISS": 41, "r²SCAN": 38}, "Huang_Rhys_factor": {"HSE06": 93.0, "DD-r²SCAN": 99.0, "HISS": 110.0, "r²SCAN": 90.0}}], "electron_capture": {"reaction": "Al_Hf–N_O(0) + e⁻ → Al_Hf–N_O(-1)", "centre": "neutral", "energy_released_eV": {"HSE06": 3.04, "DD-r²SCAN": 3.62, "HISS": 3.45, "r²SCAN": 2.89}, "barrier_rests_on_an_extended_curve_in": "HSE06, DD-r²SCAN, HISS and r²SCAN", "barrier_on_the_curves_eV": {"HSE06": 0.08, "DD-r²SCAN": 0.03, "r²SCAN": 0.07}, "Marcus's_barrier_eV": {"HSE06": 0.0, "DD-r²SCAN": 0.01, "HISS": 0.01, "r²SCAN": 0.0}, "absorbed_light_that_frees_the_carrier_eV": {"DD-r²SCAN": 6.2, "HISS": 6.32}, "direct_multiphonon_cross_section_at_300_K_cm²": {"HSE06": 3.3e-16, "DD-r²SCAN": 1.9e-15, "HISS": 4e-17, "r²SCAN": 5e-16}, "its_range_among_the_hybrids_in_decades": 1.7, "in_HSE06": {"coupling_eV_per_u½Å": 0.0073, "coupling_taken_at": "Al_Hf–N_O(-1)", "Sommerfeld_factor_at_300_K": 1.0, "coefficient_at_300_K_cm³_per_s": 2.9e-09, "cross_section_cm²": {"150 K": 2e-16, "450 K": 4.7e-16}, "its_activation_energy_near_300_K_eV": 0.02}}, "hole_capture": {"reaction": "Al_Hf–N_O(-1) + h⁺ → Al_Hf–N_O(0)", "centre": "attractive", "energy_released_eV": {"HSE06": 2.58, "DD-r²SCAN": 2.71, "HISS": 3.04, "r²SCAN": 1.57}, "barrier_on_the_curves_eV": {"HSE06": 0.0, "DD-r²SCAN": 0.01, "HISS": 0.02, "r²SCAN": 0.09}, "Marcus's_barrier_eV": {"HSE06": 0.03, "DD-r²SCAN": 0.03, "HISS": 0.03, "r²SCAN": 0.13}, "emitted_light_eV": {"DD-r²SCAN": 0.13, "HISS": 0.18}, "no_cross_section": "No usable electron–phonon coupling was obtained."}, "agreement_between_methods": {"the_level_lies": {"in the gap's lower half": "HSE06, DD-r²SCAN, HISS and r²SCAN"}, "the_lower_barrier_on_the_curves_is": {"the hole's": "HSE06 and HISS", "neither, within 0.05 eV or both too high": "DD-r²SCAN and r²SCAN"}, "the_electron's_capture_is": {"not inverted": "HSE06, DD-r²SCAN, HISS and r²SCAN"}, "the_hole's_capture_is": {"not inverted": "HSE06 and r²SCAN", "inverted": "DD-r²SCAN and HISS"}, "range_of_λ_among_the_hybrids_as_percent_of_its_mean": 16}, "atoms_in_HSE06": {"orbital_that_takes_the_carrier": "By Löwdin's projections at x = 0.43 and one k-point, which can make like atoms differ, it has 48% on N1 (mostly p), 27% on O1 (mostly p) and 5% on Hf1 (mostly d), and 2% on the half of the atoms that is furthest from the defect.", "bonds_and_near_distances_that_change_most_Å_from_0_to_-1": ["O1–Hf3 3.164 → 2.138", "O1–N1 1.507 → 2.531", "O5–Al1 2.005 → 2.798", "Zr2–N1 2.827 → 3.158", "O3–Al1 1.883 → 2.075", "Hf2–O5 2.262 → 2.095"], "columns": "atom | place at x = 0, in Å from the defect's middle | move to x = 1, in Å | moments at x = 0 and 1, in μB | Bader charges likewise", "nearest_atoms": ["Al1 | -0.58 -0.67 0.55 | -0.20 0.41 0.07 | 0.00 0.02 | 2.58 2.56", "N1 | 0.58 0.67 -0.55 | 0.18 -0.24 0.17 | 0.00 0.73 | -1.10 -1.42", "O1 | -0.92 0.80 -0.55 | -0.76 0.28 0.20 | 0.00 0.05 | -1.04 -1.47", "O2 | -2.05 -1.51 1.36 | -0.09 0.12 0.02 | 0.00 0.00 | -1.48 -1.48", "O3 | 0.49 -1.85 1.55 | -0.10 0.09 -0.11 | 0.00 0.01 | -1.47 -1.44", "O4 | -0.29 0.43 2.11 | -0.05 0.07 0.12 | 0.00 0.00 | -1.44 -1.47", "O5 | 0.13 -1.84 -0.91 | 0.24 -0.25 -0.24 | 0.00 0.00 | -1.47 -1.36", "Hf1 | 1.78 2.24 0.25 | 0.02 -0.03 0.01 | 0.00 0.03 | 2.74 2.73", "Zr1 | 1.39 -0.48 -2.25 | 0.02 -0.07 -0.03 | 0.00 0.02 | 2.70 2.71", "O6 | 0.20 3.28 -1.03 | 0.04 -0.12 0.03 | 0.00 0.02 | -1.38 -1.39", "O7 | -0.25 0.52 -3.18 | -0.04 -0.03 0.14 | 0.00 0.02 | -1.35 -1.36", "Zr2 | -1.04 2.16 -2.33 | -0.11 -0.04 0.09 | 0.00 0.01 | 2.74 2.74", "Hf2 | 1.78 -2.87 0.23 | -0.01 0.03 -0.02 | 0.00 0.01 | 2.78 2.78", "Hf3 | -3.59 2.23 0.34 | 0.16 -0.10 -0.07 | 0.00 0.01 | 2.75 2.77"]}, "curves_in_HSE06": {"columns": "x | Q in u½Å | the cell's energy in eV above its own minimum, of Al_Hf–N_O(0) | of Al_Hf–N_O(-1). Brackets mark a point that the curve leaves out, as one charge's electrons are changing their state there or before it, and a dash one that wasn't obtained.", "points": ["-0.37 | -2.38 | 2.660 | (5.733)", "-0.29 | -1.89 | 1.450 | (4.524)", "-0.21 | -1.35 | 0.634 | (3.709)", "-0.14 | -0.91 | 0.258 | (3.333)", "0.00 | 0.00 | 0.000 | (3.071)", "0.14 | 0.93 | 0.165 | 2.698", "0.29 | 1.85 | 0.521 | 1.987", "0.43 | 2.78 | 0.937 | 1.336", "0.57 | 3.70 | 1.338 | 0.819", "0.71 | 4.63 | 1.690 | 0.412", "0.86 | 5.56 | 1.997 | 0.120", "1.00 | 6.48 | 2.313 | 0.000", "1.16 | 7.53 | 2.850 | 0.224", "1.25 | 8.14 | 3.380 | 0.644", "1.35 | 8.78 | 4.270 | 1.456", "1.45 | 9.37 | 5.525 | 2.668"]}, "host_crystal": {"primitive_cell_Å": ["0.0000 5.0511 0.0000", "-0.0077 0.0000 5.0781", "5.2654 0.0000 -0.0080"], "supercell_matrix": [[-2, 1, -1], [1, -2, -1], [-1, -2, 1]], "nearest_image_Å": 12.5, "means_over_directions_in_r²SCAN": {"optical_permittivity": 4.88, "static_permittivity": 23.6, "mean_longitudinal_optical_phonon_meV": 83}, "masses_of_one_band_and_valley_in_HSE06": {"electron": {"density_of_states": 1.8, "harmonic_mean": 1.8}, "hole": {"density_of_states": 2.5, "harmonic_mean": 1.7}}}, "notes_on_the_results": {"notes_with_values_in_HSE06_unless_they_name_another_method": ["Al_Hf–N_O(0) is never the lowest charge (a negative U), by at least 0.03 eV: +1 and -2 are equal at 2.45 eV from the valence band's edge, though their lowest states and its own aren't all on one kind of site.", "At the other charge's structure Al_Hf–N_O(0) has a lower electronic state than the one whose values are given: by 0.29 eV in HSE06 (net spin 2 μB), 0.44 eV in DD-r²SCAN (net spin 2 μB), 0.29 eV in HISS (net spin 0 μB) and 0.28 eV in r²SCAN (net spin 2 μB).", "This Al_Hf–N_O(-1) lies 0.14 eV above the lowest that was found at that charge, and so is metastable. The level between the two charges' lowest states is at 2.44 eV from the valence band's edge.", "Al_Hf–N_O(-1) is never the lowest charge (a negative U), by at least 0.02 eV: +1 and -2 are equal at 2.45 eV from the valence band's edge, though their lowest states and its own aren't all on one kind of site.", "In HSE06, DD-r²SCAN, HISS and r²SCAN an atom moves by over 0.6 Å, so one straight vibration describes the change only roughly.", "In HISS the carrier changes its orbital on the defect between the minima. The curves keep to one orbital, so barriers beyond that change are less sure."]}, "run_times": ["HSE06 relaxation and search for lower electronic states in our DFT code, 4 runs (144 atoms): 34 to 50 s each on one H100.", "HSE06 in our DFT code: both charges' relaxations, the points of both curves, and the searches for lower electronic states (144 atoms): 416 s on one H100.", "HSE06 relaxation of the perfect supercell, and band edges in the primitive cell, in our DFT code (144 atoms): 24 s on one H200.", "HSE06 electron–phonon couplings with the band edges in our DFT code (144 atoms): 103 s on one H100.", "DD-r²SCAN in our DFT code: both charges' relaxations, the points of both curves, and the searches for lower electronic states (144 atoms): 428 s on one H100.", "DD-r²SCAN relaxation of the perfect supercell, and band edges in the primitive cell, in our DFT code (144 atoms): 24 s on one H200.", "HISS in our DFT code: both charges' relaxations, the points of both curves, and the searches for lower electronic states (144 atoms): 442 s on one H100.", "HISS relaxation of the perfect supercell, and band edges in the primitive cell, in our DFT code (144 atoms): 34 s on one H200.", "r²SCAN in our DFT code: both charges' relaxations, the points of both curves, and the searches for lower electronic states (144 atoms): 1,253 s on 32 vCPUs (Intel Xeon 6975P-C).", "r²SCAN relaxation of the perfect supercell, and band edges in the primitive cell, in our DFT code (144 atoms): 17 s on 32 vCPUs (AMD EPYC)."]}